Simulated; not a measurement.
{"formula": "Na3Pa2TaN6", "space_group": "C2/m", "property": "relaxed structure and formation energy", "method": {"name": "r²SCAN", "program": "dft", "known_error": "On compounds of Pa to Cm in our tests, with or without rVV10, it missed over 50 measured formation enthalpies by 0.07 to 0.08 eV per atom and 147 volumes by 2.2% on average. Its competing phases and elements may have used any of our builds. Put on one zero, their energies agreed within 0.13 meV per atom in nine of ten, but about one magnetic run in fifty ended in another state."}, "notes": ["A learned potential took the relaxation's first steps, and DFT finished it. No distortion of lower symmetry was looked for, except any that an order of spins or orbitals brings, so the crystal may be unstable against one.", "The values with spin–orbit coupling rest on a further run, with no atom moved. All the others leave it out. With Pa to Cm we haven't tested the coupling's effect on the formation energy against measurement, and it can differ much between functionals and between programs.", "The hull is built from a list of measured and predicted phases of these elements, in the same method. Most of those were relaxed by a learned potential and then loosely by DFT, which in a few left the potential's cell as it was.", "In our tests the cohesive energies of 22 transition metals missed by 0.4 eV per atom on average, and a compound carries its elements' errors in proportion.", "In our tests the cohesive energies of Th to Cm missed by up to 1 eV per atom.", "A label such as Na1 counts that element's sites, in the structure's order.", "The formation energy is relative to bcc Na, tetragonal Pa, bcc Ta and N₂ molecules.", "Our list of phases has no other structure of this formula, so none was compared.", "Few compounds of Pa have been made, so a missing competing phase is likelier than usual.", "Protactinium has no stable isotope, so this crystal is radioactive.", "The gap in r²SCAN is typically 20 to 30% too narrow, by our tests.", "With spin–orbit coupling a gap in r²SCAN is usually too narrow, so it needn't be nearer the real one than the gap without."], "structure": {"cell": {"a": 5.909, "b": 10.252, "c": 5.976, "beta": 108.9}, "sites": [["Na", "2a", 0, 0, 0], ["Na", "4g", 0, 0.3435, 0], ["Pa", "4h", 0, 0.1669, 0.5], ["Ta", "2d", 0, 0.5, 0.5], ["N", "4i", 0.2461, 0, 0.6875], ["N", "8j", 0.2191, 0.3428, 0.6885]], "relaxed_in": "r²SCAN", "before_relaxation": {"source": "a calculated one from the Alexandria database", "space_group": "C2/m", "cell": {"a": 5.936, "b": 10.297, "c": 6.034, "beta": 108.82}, "sites": [["Na", "2a", 0, 0, 0], ["Na", "4g", 0, 0.3428, 0], ["Pa", "4h", 0, 0.1669, 0.5], ["Ta", "2d", 0, 0.5, 0.5], ["N", "4i", 0.2447, 0, 0.6863], ["N", "8j", 0.2193, 0.3422, 0.6869]]}}, "values": {"formation_energy_eV_per_atom": -1.298, "energy_above_hull_meV_per_atom": 31, "cohesive_energy_eV_per_atom": 5.69, "band_gap_eV": 1.85, "gap_is_direct": false, "least_direct_gap_eV": 1.9, "density_g_per_cm3": 7.72, "volume_Å3_per_atom": 14.27, "magnetic_order": "none", "formation_energy_with_spin_orbit_eV_per_atom": -1.313, "band_gap_with_spin_orbit_eV": 1.6, "least_direct_gap_with_spin_orbit_eV": 1.82, "dimensions_of_bonding": 3, "is_polar": false, "nearest_neighbours_Å": {"Ta–N": 2.14, "Pa–N": 2.29, "Na–N": 2.55}, "neighbours": {"Na1": "6 N (4 at 2.61 and 2 at 2.71 Å) [NaN₆ octahedron, angles 76 to 104°]", "Na2": "6 N (2 at 2.55, 2 at 2.59 and 2 at 2.80 Å) [NaN₆ octahedron, uneven bonds, angles 78 to 102°]", "Pa": "6 N at 2.29 Å, 3 Pa (2 at 3.41 and 1 at 3.42 Å) and 3 Ta at 3.41 Å [PaN₆ octahedron, angles 76 to 100°]", "Ta": "6 N at 2.14 Å, 6 Na (4 at 3.39 and 2 at 3.46 Å) and 6 Pa at 3.41 Å [TaN₆ octahedron, angles 82 to 98°]", "N1": "1 Ta at 2.14 Å, 2 Pa at 2.29 Å and 3 Na (2 at 2.55 and 1 at 2.71 Å)", "N2": "1 Ta at 2.14 Å, 2 Pa at 2.29 Å and 3 Na (1 at 2.59, 1 at 2.61 and 1 at 2.80 Å)"}, "shortest_distances_of_other_pairs_Å": {"Na–Na": 3.21, "Na–Pa": 3.44}, "lowest_mixture_of_other_formulas": [{"formula": "NaPaN2", "space_group": "R-3m", "share_of_atoms": 0.667, "formation_energy_eV_per_atom": -1.435, "structure_is_from": "OQMD"}, {"formula": "NaTaN2", "space_group": "R-3m", "share_of_atoms": 0.333, "formation_energy_eV_per_atom": -1.116, "structure_is_from": "the Materials Project"}], "energy_above_that_mixture_meV_per_atom": 31}, "notes_on_the_results": {"notes": ["Through its 6 N, each Na shares edges with 6 Na, 4 Pa and 2 Ta, and corners with 4 Pa and 2 Ta. Through its 6 N, Pa shares edges with 6 Na, 3 Pa and 3 Ta, and corners with 6 Na. Through its 6 N, Ta shares edges with 6 Na and 6 Pa, and corners with 6 Na.", "No moments survive from a start with parallel spins.", "The band gap is indirect, from the zone-boundary point k = (0.5, 0.5, 0) to Γ. The least direct gap lies at Γ. Here k is in the reciprocal axes of the conventional cell."]}, "run_times": {"relaxation_and_ground_state": ["The learned potential PET-MAD, first guess at the structure, which DFT may not use (12 atoms): 13 s on 4 vCPUs (Intel Xeon).", "r²SCAN single point, 3 runs (12 atoms): from 9 s (36 k-points) to 19 s (240 k-points) on 4 vCPUs (Intel Xeon), summing to 46 s.", "r²SCAN relaxation (12 atoms, 4×4×4 k-mesh, 6 steps): 18 s on 4 vCPUs (Intel Xeon).", "r²SCAN single point with band energies (12 atoms, 4×4×4 k-mesh, bands at 94 k-points): 4 s on 16 vCPUs (Intel Xeon).", "r²SCAN single point with band energies, 2 runs (12 atoms, 4×4×4 k-mesh): 10 s (bands at 23 k-points) and 13 s (bands at 15 k-points) on 4 vCPUs (Intel Xeon).", "r²SCAN+SOC single point with band energies, 2 runs (12 atoms, 36 k-points): 7 s (bands at 10 k-points) and 11 s (with a search for the band edges over many further k-points) on 16 vCPUs (Intel Xeon).", "Together these used 13 vCPU-minutes."]}}